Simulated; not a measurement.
{"title": "On bare wurtzite ZnO(10-10), one Zn atom takes 2 tfac", "sort": "removal by an acid", "process": "A model of a step in thermal atomic layer etching. Materials and reagents are varied systematically, so this pair needn't be a known or workable etch.", "surface": "bare wurtzite ZnO(10-10). The reacting atom is one of the top Zn atoms, chosen for its low coordination. It starts with 3 O as neighbours.", "notation": "Each energy is that of its equation's right side less the left, so it's negative where energy is released. What isn't in square brackets is a gas. tfac is trifluoroacetylacetonate.", "series": [{"series": "On oxides, a metal atom takes 2 tfac", "what_changes": "the surface", "here": "bare wurtzite ZnO(10-10)"}, {"series": "On bare wurtzite ZnO(10-10), one Zn atom takes 2 of an anionic ligand", "what_changes": "the ligand", "here": "tfac"}, {"series": "On bare wurtzite ZnO(10-10), one Zn atom takes one tfac after another", "what_changes": "their number", "here": 2}, {"series": "On oxides, a metal atom takes as many tfac as its valence", "what_changes": "the surface", "here": "bare wurtzite ZnO(10-10)"}], "method": {"slab": "The slab was cut from the bulk crystal, with 4 bilayers, of which the lowest 2 are held. Its back is bare and relaxed. For this record DFT relaxed all but the 64 held atoms of the slab's 128 (Zn₆₄O₆₄), in a periodic cell of 12.23 by 12.23 Å at 116° (1.34 nm²) that is 30 Å high.", "dft": "Plane-wave PAW DFT in our DFT code, with a cutoff of 570 eV (around which the plane waves fade out), the Γ point alone, Gaussian smearing of 0.02 eV and a dipole correction. Each gas is one molecule in a box, at the same cutoff. Structures were converged on r²SCAN+rVV10's own forces, to 0.03 eV/Å unless a doubt says otherwise, by our optimiser, in which a learned potential only chooses the next point. Each energy is then a single point with a search for lower electronic states, magnetic ones included. The values in HSE06-D3(BJ), rev-vdW-DF2, RPBE and ωB97M-V are such single points on r²SCAN+rVV10's structures, and not those methods' own minima or saddles. RPBE has no dispersion term, so can put a state that dispersion binds, as it does a large adsorbed molecule, far too high.", "search": "Each changed surface was searched with the potential PET-MAD-S 1.6, learned from r²SCAN without spin, with D3(BJ) added, in 432 to 480 relaxations from random starts, short hot dynamics, ligands placed anew, hops of anions and hops of protons. Only forms in which every ligand is whole and bonded to the reacting atom, and no other metal atom has moved by over 1.6 Å, were counted. Those counts include a deeper search, from new starts and with more moves of anions, for the surface with 1 tfac on its Zn atom and 1 H on its O atoms, the surface with 2 tfac on its Zn atom and 2 H on its O atoms and the surface without its Zn atom and with 2 H in its place. The vacancy was also searched without the limit on moves, which gained 0.1 eV at most. Molecules' shapes and spins were searched with the learned potential OrbMol-v2. DFT relaxed the lowest one or few of each, and its own lowest is given. A lower form may exist.", "crystal": "The bulk crystal is ZnO in the space group P6_3mc, relaxed in r²SCAN+rVV10, with a 7×7×4 mesh of k-points."}, "known_errors": ["This sort missed our check against whether acetylacetone etches oxide powders continuously, a little or not at all, which tests only an order. Over 9 cases, the energy of an atom's whole removal from one flat face in r²SCAN+rVV10 put 7 of 20 like pairs (35%) in the measured order, where the mark was 75% and chance gives 50%. So these energies alone don't tell which oxides an acid etches. No other acid was tested. Split afterwards, 4 of 6 pairs of one valence were right, but only 3 of the other 14. The likely reason is that these energies lack the entropy of the gas that is used up, and so favour a metal that takes more ligands.", "A search with twice the effort and another seed led DFT to a form of one of the changed surfaces over 0.1 eV lower in 11 of 46 repeated cases (by up to 1.33 eV). Those repeats were made without any deeper search. On halides, slabs with 1.5 to 2.1 times the atoms changed 12 cases' energies by 0.076 eV on average (2.1% of their mean size), and by at most 0.22. VASP, on the same structures and where it found the same total moments, changed 26 cases' energies by 0.035 eV on average (1.3% of their mean size), and by at most 0.18. A finer k-mesh changed 24 cases' energies by 0.007 eV on average (0.2% of their mean size), and by at most 0.08.", "With two or more ligands on the atom, one search alone can miss a far lower form. ", "Molecules and crystals passed our check of the changes between like cases, against measured or tabulated enthalpies, which include the vibrations that these energies lack. r²SCAN+rVV10's mean errors, with their shares of the enthalpies' mean size, were 0.17 eV (5%) for 19 sublimations of halides, 0.10 eV (9%) for 13 gaseous dimers and adducts, 0.31 eV (33%) for 9 gas reactions that each exchange two to four F for Cl (half of it from InF₃ alone) and 0.33 eV (35%) for 4 reactions that form gaseous acetylacetonates. In the first two groups its values mostly lie above the enthalpies. On r²SCAN+rVV10's structures the four shares were 4, 8, 50 and 52% in HSE06-D3(BJ); 11, 10, 39 and 46% in rev-vdW-DF2; 43, 42, 41 and 53% in RPBE; 4, 5, 35 and 24% in ωB97M-V.", "Energies are electronic ones, extrapolated to no smearing, with no zero-point, thermal or entropy terms and no spin–orbit coupling. They hold for this slab and coverage, and the slab's size wasn't varied for this case.", "These are differences between minima. No barrier was calculated, nor any decomposition of the ligands, and each gas is the one written molecule, though some would condense or form larger ones."], "doubts": ["Some of these results are doubtful; see the notes after them."], "values": [{"quantity": "energy to take up the last ligand from its acid", "definition": "[the surface with 1 tfac on its Zn atom and 1 H on its O atoms] + Htfac → [the surface with 2 tfac on its Zn atom and 2 H on its O atoms]", "eV": {"r²SCAN+rVV10": -1.75, "HSE06-D3(BJ)": -1.6, "rev-vdW-DF2": -1.35, "RPBE": -0.2, "ωB97M-V": -1.83}, "agreement": "The 4 methods with dispersion agree on the sign, and span 0.48 eV, or 27% of r²SCAN+rVV10's value. RPBE, without dispersion, has the same sign as r²SCAN+rVV10."}, {"quantity": "energy for the atom to leave with its ligands", "definition": "[the surface with 2 tfac on its Zn atom and 2 H on its O atoms] → [the surface without its Zn atom and with 2 H in its place] + Zn(tfac)₂", "eV": {"r²SCAN+rVV10": 3.27, "HSE06-D3(BJ)": 3.07, "rev-vdW-DF2": 2.54, "RPBE": 0.22, "ωB97M-V": 3.32}, "agreement": "The 4 methods with dispersion agree on the sign, and span 0.78 eV, or 24% of r²SCAN+rVV10's value. RPBE, without dispersion, has the same sign as r²SCAN+rVV10."}, {"quantity": "energy of the whole removal from this site", "definition": "[the starting surface] + 2 Htfac → [the surface without its Zn atom and with 2 H in its place] + Zn(tfac)₂", "eV": {"r²SCAN+rVV10": -0.97, "HSE06-D3(BJ)": -0.88, "rev-vdW-DF2": -0.86, "RPBE": -0.95, "ωB97M-V": -1.11}, "agreement": "The 4 methods with dispersion agree on the sign, and span 0.25 eV, or 26% of r²SCAN+rVV10's value. RPBE, without dispersion, has the same sign as r²SCAN+rVV10."}, {"quantity": "energy of the whole removal from the bulk crystal", "definition": "[one Zn atom's share of the bulk crystal] + 2 Htfac → Zn(tfac)₂ + H₂O", "eV": {"r²SCAN+rVV10": 0.28, "HSE06-D3(BJ)": 0.27, "rev-vdW-DF2": 0.24, "RPBE": -0.2, "ωB97M-V": 0.15}, "agreement": "The 4 methods with dispersion agree on the sign, and span 0.13 eV, or 46% of r²SCAN+rVV10's value. RPBE, without dispersion, has the opposite sign to r²SCAN+rVV10."}], "notes": ["In the search for the surface with 2 tfac on its Zn atom and 2 H on its O atoms, the learned potential met a form 0.79 eV below its own lowest, in which a ligand was no longer bonded to the reacting atom, and which DFT didn't calculate. That form was passed over, so the state may be metastable."], "states": {"about": "All of these are r²SCAN+rVV10's, unless a key names another method. An atom's number is its place in the cell, and a bonded neighbour is any atom within about 1.3 times the sum of the covalent radii. A slab's gap and edges are those of the whole thin slab at its k-points, surface states and underside included, so they aren't the material's own. Where a molecule has no bound empty level, its LUMO is a state of its box. The dipole is the whole cell's, and is positive where its positive end is on top. Numbers differ from state to state. Positions are those of the reacting atom, its ligands and their bonded neighbours, or of the atoms around a vacancy, with the vacuum along +z.", "each": [{"state": "the starting surface", "formula": "Zn₆₄O₆₄", "bonded_neighbours_Å": {"Zn115": "O123 1.84, O107 1.91, O110 1.91"}, "bonds_that_tie_it_to_the_surface_Å": {"Zn115": [1.84, 1.91, 1.91]}, "bader_charges_e": {"Zn115": 1.25}, "gap_eV": {"r²SCAN+rVV10": 1.26, "HSE06-D3(BJ)": 2.55}, "band_edges_from_the_vacuum_eV": {"r²SCAN+rVV10": {"highest_filled": -5.91, "lowest_empty": -4.65}, "HSE06-D3(BJ)": {"highest_filled": -6.72, "lowest_empty": -4.17}}, "dipole_e_Å": -0.02, "positions_Å": "O107 -3.77 9.94 14.35; O110 -5.47 7.20 14.35; Zn115 -3.92 8.13 14.97; O123 -2.39 7.18 15.32"}, {"state": "the surface with 1 tfac on its Zn atom and 1 H on its O atoms", "formula": "Zn₆₄C₅H₅O₆₆F₃", "other_starts_relaxed_by_dft_lie_higher_by_eV": [0.0, 0.0, 0.06], "bonded_neighbours_Å": {"Zn115": "O110 1.94, O139 1.97, O107 2.01, O123 2.07", "H129": "O123 0.96"}, "bonds_that_tie_it_to_the_surface_Å": {"Zn115": [1.94, 2.01, 2.07]}, "ligands'_bonds_to_metal_atoms_Å": ["tfac: O130–Zn115 2.33, O130–Zn118 2.06, O139–Zn115 1.97"], "rise_from_its_starting_place_Å": 0.43, "bader_charges_e": {"Zn115": 1.37, "O130": -1.23, "O139": -1.24, "sum over the ligands": -0.76}, "gap_eV": {"r²SCAN+rVV10": 1.29, "HSE06-D3(BJ)": 2.58}, "dipole_e_Å": 0.22}, {"state": "the surface with 2 tfac on its Zn atom and 2 H on its O atoms", "formula": "Zn₆₄C₁₀H₁₀O₆₈F₆", "other_starts_relaxed_by_dft_lie_higher_by_eV": [0.0], "bonded_neighbours_Å": {"Zn115": "O107 1.96, O110 2.00, O138 2.10, O123 2.10, O144 2.12", "H143": "O126 0.96", "H158": "O123 0.97"}, "bonds_that_tie_it_to_the_surface_Å": {"Zn115": [1.96, 2.0, 2.1]}, "ligands'_bonds_to_metal_atoms_Å": ["tfac: O129–Zn118 1.99, O138–Zn115 2.10, O138–Zn118 2.27", "tfac: O144–Zn115 2.12, O153–Zn116 2.00"], "rise_from_its_starting_place_Å": 0.49, "bader_charges_e": {"Zn115": 1.38, "O129": -1.22, "O138": -1.24, "O144": -1.25, "O153": -1.21, "sum over the ligands": -1.55}, "gap_eV": {"r²SCAN+rVV10": 1.31, "HSE06-D3(BJ)": 2.6}, "band_edges_from_the_vacuum_eV": {"r²SCAN+rVV10": {"highest_filled": -5.35, "lowest_empty": -4.04}, "HSE06-D3(BJ)": {"highest_filled": -6.2, "lowest_empty": -3.6}}, "dipole_e_Å": 0.41, "positions_Å": "O107 -3.75 9.89 14.44; O110 -5.42 7.19 14.29; Zn115 -4.21 8.28 15.46; Zn116 -2.36 10.87 15.54; Zn118 -5.86 5.62 15.34; O123 -2.44 7.17 15.25; O126 -4.12 4.47 15.28; O129 -6.37 4.64 17.00; C130 -7.03 5.20 17.94; C131 -7.98 4.22 18.64; F132 -7.32 3.52 19.59; F133 -8.46 3.33 17.75; F134 -9.02 4.82 19.23; C135 -6.98 6.51 18.37; C136 -6.15 7.49 17.80; C137 -6.26 8.91 18.23; O138 -5.30 7.19 16.88; H139 -7.66 6.81 19.16; H140 -5.30 9.27 18.60; H141 -7.02 9.04 19.00; H142 -6.51 9.50 17.34; H143 -3.97 4.31 16.22; O144 -3.01 9.10 17.00; C145 -2.76 9.24 18.23; C146 -2.46 7.94 19.00; F147 -3.59 7.33 19.39; F148 -1.80 7.06 18.19; F149 -1.71 8.12 20.08; C150 -2.80 10.41 18.95; C151 -3.13 11.66 18.34; C152 -3.64 12.75 19.23; O153 -3.04 11.89 17.12; H154 -2.67 10.38 20.02; H155 -4.49 12.38 19.82; H156 -3.94 13.61 18.64; H157 -2.87 13.05 19.95; H158 -2.20 7.12 16.19"}, {"state": "Htfac", "formula": "C₅H₅O₂F₃", "bonded_neighbours_Å": {"H1": "O11 1.02"}, "bader_charges_e": {"H1": 0.65, "O11": -1.19}}, {"state": "the surface without its Zn atom and with 2 H in its place", "formula": "Zn₆₃H₂O₆₄", "other_starts_relaxed_by_dft_lie_higher_by_eV": [0.09, 0.2], "bonded_neighbours_Å": {"H128": "O122 0.96", "H129": "O110 0.98", "O107": "Zn115 1.88, Zn104 1.93, Zn83 1.93", "O110": "H129 0.98, Zn117 1.96, Zn103 2.04, Zn86 2.06", "O122": "H128 0.96, Zn102 1.93, Zn99 1.94"}, "gap_eV": {"r²SCAN+rVV10": 1.29, "HSE06-D3(BJ)": 2.58}, "dipole_e_Å": 0.09, "positions_Å": "O107 -3.80 9.80 14.37; O110 -5.43 7.28 14.33; O122 -2.07 6.98 15.39; H128 -2.56 7.30 16.15; H129 -4.73 7.89 14.66"}, {"state": "Zn(tfac)₂", "formula": "ZnC₁₀H₈O₄F₆", "bonded_neighbours_Å": {"Zn1": "O25 1.93, O11 1.93, O2 1.93, O16 1.93"}, "bader_charges_e": {"Zn1": 1.4, "O2": -1.2, "O11": -1.22, "O16": -1.2, "O25": -1.22}, "homo_lumo_gap_eV": {"r²SCAN+rVV10": 3.53, "HSE06-D3(BJ)": 4.45}, "positions_Å": "Zn1 11.31 10.01 8.50; O2 12.25 8.39 8.02; C3 13.41 8.46 7.50; C4 13.98 7.06 7.20; F5 15.21 7.11 6.65; F6 14.06 6.34 8.33; F7 13.18 6.41 6.35; C8 14.17 9.57 7.19; C9 13.76 10.91 7.40; C10 14.68 12.02 7.01; O11 12.65 11.26 7.91; H12 15.14 9.41 6.75; H13 14.84 12.67 7.87; H14 15.63 11.67 6.63; H15 14.18 12.63 6.25; O16 10.76 10.18 10.35; C17 9.55 10.39 10.65; C18 9.34 10.50 12.16; F19 9.71 9.36 12.77; F20 10.08 11.50 12.66; F21 8.06 10.74 12.50; C22 8.45 10.51 9.81; C23 8.50 10.43 8.40; C24 7.24 10.58 7.61; O25 9.56 10.23 7.72; H26 7.49 10.69 10.27; H27 7.08 9.66 7.04; H28 7.36 11.39 6.89; H29 6.37 10.77 8.24"}, {"state": "H₂O", "formula": "H₂O", "bonded_neighbours_Å": {"H1": "O2 0.96"}, "bader_charges_e": {"H1": 0.57, "O2": -1.14}}]}, "notes_on_the_results": {"doubts": ["In the surface with 2 tfac on its Zn atom and 2 H on its O atoms the ligands come within 2.5 Å of their periodic images, so its energy is that of a crowded layer."]}, "run_times": ["r²SCAN+rVV10 relaxation in our DFT code, with the learned potential PET-MAD choosing the steps, 15 runs (128 to 158 atoms): 30 to 317 s each on 16 vCPUs (AMD EPYC).", "r²SCAN+rVV10 single point in our DFT code, with a search for lower electronic states, 15 runs (128 to 158 atoms): 63 to 200 s each on 16 vCPUs (AMD EPYC, Intel Xeon).", "search for low forms with the learned potential PET-MAD and D3(BJ), 6 runs (129 to 158 atoms): 1,529 to 3,853 s each on 16 vCPUs (AMD EPYC, Intel Xeon).", "search for low forms with the learned potential PET-MAD and D3(BJ), 3 runs (128 to 129 atoms): 1,437 to 2,413 s each on 32 vCPUs (AMD EPYC).", "rev-vdW-DF2 single point in our DFT code, with a search for lower electronic states, 5 runs (128 to 158 atoms): 40 to 110 s each on 16 vCPUs (AMD EPYC).", "RPBE single point in our DFT code, with a search for lower electronic states, 5 runs (128 to 158 atoms): 31 to 99 s each on 16 vCPUs (AMD EPYC, Intel Xeon).", "HSE06-D3(BJ) single point in our DFT code, with a search for lower electronic states, 4 runs (128 to 158 atoms): 13 to 17 s each on one H200.", "ωB97M-V single point in our DFT code, with a search for lower electronic states (128 atoms): 30 s on one H100.", "ωB97M-V single point in our DFT code, with a search for lower electronic states, 4 runs (129 to 158 atoms): 30 to 36 s each on one H200.", "search for a molecule's low forms with the learned potential OrbMol-v2, 3 runs (3 to 29 atoms): 8 to 111 s each on 8 vCPUs (AMD EPYC, Intel Xeon).", "r²SCAN+rVV10 relaxation of a molecule in our DFT code, with the learned potential OrbMol-v2 choosing the steps, 3 runs (3 to 29 atoms): 14 to 58 s each on 16 vCPUs (AMD EPYC).", "r²SCAN+rVV10 single point of a molecule in our DFT code, with a search for lower electronic states, 2 runs (15 to 29 atoms): 43 to 62 s each on 16 vCPUs (AMD EPYC).", "rev-vdW-DF2 single point of a molecule in our DFT code, with a search for lower electronic states, 2 runs (15 to 29 atoms): 20 to 43 s each on 16 vCPUs (AMD EPYC).", "RPBE single point of a molecule in our DFT code, with a search for lower electronic states, 2 runs (15 to 29 atoms): 10 to 28 s each on 16 vCPUs (AMD EPYC).", "HSE06-D3(BJ) single point of a molecule in our DFT code, with a search for lower electronic states, 2 runs (15 to 29 atoms): 12 to 19 s each on one H200.", "ωB97M-V single point of a molecule in our DFT code, with a search for lower electronic states, 2 runs (15 to 29 atoms): 22 to 31 s each on one H200.", "HSE06-D3(BJ) single point in our DFT code, with a search for lower electronic states (129 atoms): 26 s on one H100.", "r²SCAN+rVV10 single point of a molecule in our DFT code, with a search for lower electronic states (3 atoms): 32 s on 8 vCPUs (AMD EPYC).", "rev-vdW-DF2 single point of a molecule in our DFT code, with a search for lower electronic states (3 atoms): 18 s on 8 vCPUs (AMD EPYC).", "RPBE single point of a molecule in our DFT code, with a search for lower electronic states (3 atoms): 11 s on 8 vCPUs (AMD EPYC).", "HSE06-D3(BJ) single point of a molecule in our DFT code, with a search for lower electronic states (3 atoms): 20 s on 8 vCPUs (AMD EPYC).", "ωB97M-V single point of a molecule in our DFT code, with a search for lower electronic states (3 atoms): 66 s on 8 vCPUs (AMD EPYC).", "r²SCAN+rVV10 single point of the bulk crystal in our DFT code, with a search for lower electronic states (4 atoms): 4 s on 16 vCPUs (AMD EPYC).", "rev-vdW-DF2 single point of the bulk crystal in our DFT code, with a search for lower electronic states (4 atoms): 4 s on 16 vCPUs (AMD EPYC).", "RPBE single point of the bulk crystal in our DFT code, with a search for lower electronic states (4 atoms): 4 s on 16 vCPUs (AMD EPYC).", "HSE06-D3(BJ) single point of the bulk crystal in our DFT code, with a search for lower electronic states (4 atoms): 14 s on one H200.", "ωB97M-V single point of the bulk crystal in our DFT code, with a search for lower electronic states (4 atoms): 14 s on one H100."]}